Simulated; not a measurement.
{"formula": "LiAg2CuCl4", "space_group": "Pmn2_1", "property": "Bader charges", "method": {"name": "r²SCAN, with Bader's analysis of the density", "program": "our DFT code", "known_error": "In our tests on over 100 crystals, our DFT code's and VASP's mean charges of an element differed by 0.01 e in the median, and by about 0.3 e at most, in perchlorates, where our DFT code's match a calculation with all the electrons."}, "notes": ["A Bader charge is not an oxidation state: in a salt it's usually smaller, and in an alloy it also counts how the atoms share the space.", "Our own script averages the atoms' charges, and gives any maximum of the density on a bond between two like atoms of a non-metal or metalloid to those atoms.", "The remaining notes are on the crystal's structure and ground state.", "r²SCAN binds monovalent Cu in halides too weakly against divalent Cu and the metal, by 0.3 to 0.5 eV for each Cu atom in our tests against measurement. So it makes the real CuCl, CuBr and CuI unstable, and halides with less Cu too stable.", "r²SCAN puts Cu's and Ag's filled d levels too high, so such a compound's gap is typically 1 to 2 eV too narrow, and can close."], "values": {"mean_charges_e": {"Li": 0.9, "Ag": 0.58, "Cu": 0.65, "Cl": -0.68}, "mean_basin_volumes_Å3": {"Li": 3.6, "Ag": 23.6, "Cu": 14.9, "Cl": 29.3}}, "structure": {"cell": {"a": 7.771, "b": 7.115, "c": 6.631}, "sites": [["Li", "2a", 0, 0.1642, 0], ["Ag", "4b", 0.247, 0.6775, 0.0155], ["Cu", "2a", 0, 0.8391, 0.4969], ["Cl", "2a", 0, 0.1334, 0.354], ["Cl", "2a", 0, 0.8662, 0.8465], ["Cl", "4b", 0.246, 0.673, 0.4038]], "relaxed_in": "r²SCAN", "starting_structure": "a calculated one from the Alexandria database"}, "ground_state": {"method": "r²SCAN", "program": "our DFT code", "energy_above_hull_meV_per_atom": 39, "magnetic_order": "none"}, "run_times": {"this_property": ["Our DFT code, r²SCAN single point with Bader charges (16 atoms, 120 k-points): 73 s on 4 vCPUs (Intel Xeon)."]}}